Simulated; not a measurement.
{"formula": "Re3Te4Br", "space_group": "P-1", "property": "relaxed structure and formation energy", "method": {"name": "r²SCAN+rVV10", "program": "our DFT code", "known_error": "On layered crystals in our tests, it missed measured formation enthalpies by 0.08 eV per atom and volumes by 1.9% on average. Its competing phases and elements may have used any of our builds. Put on one zero, their energies agreed within 0.13 meV per atom in nine of ten, but about one magnetic run in fifty ended in another state."}, "notes": ["A learned potential took the relaxation's first steps, and DFT finished it. No distortion of lower symmetry was looked for, except any that an order of spins or orbitals brings, so the crystal may be unstable against one.", "The values with spin–orbit coupling rest on a further run, with no atom moved. All the others leave it out. In our tests on six compounds, our DFT code and VASP differed by 0.01 eV per atom on average in the coupling's effect on the formation energy.", "The hull is built from a list of measured and predicted phases of these elements, in the same method. Most of those were relaxed by a learned potential and then loosely by DFT, which in a few left the potential's cell as it was.", "In our tests the cohesive energies of 22 transition metals missed by 0.4 eV per atom on average, and a compound carries its elements' errors in proportion.", "A label such as Re1 counts that element's sites, in the structure's order.", "The formation energy is relative to hcp Re, trigonal Te and solid Br₂.", "Our list of phases has no other structure of this formula, so none was compared.", "Without spin–orbit coupling, a narrow gap in r²SCAN+rVV10 of a compound of Sb, Te, Hg or Tl can be too wide as well as too narrow.", "With spin–orbit coupling a gap in r²SCAN+rVV10 is usually too narrow, so it needn't be nearer the real one than the gap without."], "caution": "Some of these results are doubtful; see the notes after them.", "structure": {"cell": {"a": 7.015, "b": 7.045, "c": 9.316, "alpha": 77.57, "beta": 70.42, "gamma": 85.89}, "sites": [["Re", "2i", 0.1064, 0.2566, 0.4653], ["Re", "2i", 0.1536, 0.6218, 0.2935], ["Re", "2i", 0.212, 0.538, 0.5702], ["Te", "2i", 0.0535, 0.3324, 0.1832], ["Te", "2i", 0.1714, 0.1729, 0.7424], ["Te", "2i", 0.2824, 0.9028, 0.3976], ["Te", "2i", 0.4827, 0.4072, 0.3124], ["Br", "2i", 0.3566, 0.7872, 0.0169]], "relaxed_in": "r²SCAN+rVV10", "before_relaxation": {"source": "a guess, made by putting other elements into another crystal's structure, and relaxing or resizing it with learned potentials", "space_group": "P-1", "cell": {"a": 7.021, "b": 7.082, "c": 9.638, "alpha": 78.37, "beta": 71.62, "gamma": 85.72}, "sites": [["Re", "2i", 0.1011, 0.2587, 0.4672], ["Re", "2i", 0.1478, 0.6167, 0.3019], ["Re", "2i", 0.2149, 0.536, 0.5644], ["Te", "2i", 0.0406, 0.3269, 0.1979], ["Te", "2i", 0.1796, 0.1747, 0.7309], ["Te", "2i", 0.2835, 0.9009, 0.4013], ["Te", "2i", 0.4789, 0.3991, 0.3163], ["Br", "2i", 0.3473, 0.7756, 0.0379]]}}, "values": {"formation_energy_eV_per_atom": -0.238, "energy_above_hull_meV_per_atom": 0, "cohesive_energy_eV_per_atom": 4.67, "band_gap_eV": 0.58, "gap_is_direct": false, "least_direct_gap_eV": 0.9, "density_g_per_cm3": 9.01, "volume_Å3_per_atom": 26.48, "magnetic_order": "none", "formation_energy_with_spin_orbit_eV_per_atom": -0.2, "band_gap_with_spin_orbit_eV": 0.34, "least_direct_gap_with_spin_orbit_eV": 0.66, "dimensions_of_bonding": 2, "is_polar": false, "nearest_neighbours_Å": {"Re–Br": 2.55, "Re–Re": 2.64, "Re–Te": 2.69}, "neighbours": {"Re1 and Re3": "4 Re at 2.64 to 2.70 Å and 5 Te at 2.70 to 2.81 Å", "Re2": "1 Br at 2.55 Å, 4 Re at 2.64 to 2.70 Å and 4 Te (1 at 2.69, 2 at 2.70 and 1 at 2.71 Å)", "Te1 and Te2": "3 Re at 2.69 to 2.71 Å", "Te3 and Te4": "4 Re at 2.70 to 2.81 Å", "Br": "1 Re at 2.55 Å"}, "lowest_mixture_of_other_formulas": [{"formula": "Re6Te7Br4", "space_group": "R3c", "share_of_atoms": 0.531, "formation_energy_eV_per_atom": -0.275, "structure_is_by_analogy": true}, {"formula": "Re2Te5", "space_group": "Pbca", "share_of_atoms": 0.394, "formation_energy_eV_per_atom": -0.178}, {"formula": "Re", "share_of_atoms": 0.075}], "energy_above_that_mixture_meV_per_atom": -22}, "notes_on_the_results": {"notes": ["With a gap as narrow as this crystal's, r²SCAN+rVV10 can put the wrong valley lowest, as it does in Ge.", "Through their 5 Te, Re1 and Re3 each share edges with 5 Re, and corners with 3 Re (Re–Te–Re 130 to 132°). Through its 4 Te and 1 Br, Re2 shares edges with 4 Re, and corners with 2 Re (Re–Te–Re 131 to 132°).", "The strongest bonds, judged by their lengths, form layers, and the shortest contact between those is Te–Br at 3.44 Å.", "No moments survive from a start with parallel spins.", "The band gap is indirect, from Γ to the zone-boundary point k = (0, 0.5, 0.5). The least direct gap lies at Γ. Here k is in the reciprocal axes of the conventional cell."]}, "run_times": {"relaxation_and_ground_state": ["The learned potential PET-MAD, first guess at the structure, which DFT may not use (16 atoms): 24 s on 4 vCPUs (Intel Xeon).", "Our DFT code, r²SCAN+rVV10 single point, 3 runs (16 atoms): from 11 s (24 k-points, spin-polarised) to 17 s (128 k-points) on 16 vCPUs (Intel Xeon), summing to 41 s.", "Our DFT code, r²SCAN+rVV10 relaxation, 2 runs (16 atoms): 18 s (112 k-points, 2 steps) and 38 s (48 k-points, 9 steps) on 16 vCPUs (Intel Xeon).", "Our DFT code, r²SCAN+rVV10 single point with band energies, 4 runs (16 atoms, 72 k-points): from 11 s (bands at 15 k-points) to 26 s (bands at 189 k-points) on 16 vCPUs (Intel Xeon), summing to 83 s.", "Our DFT code, r²SCAN+rVV10+SOC single point with band energies, 2 runs (16 atoms, 36 k-points): 28 s (bands at 13 k-points) and 40 s (with a search for the band edges over many further k-points) on 16 vCPUs (Intel Xeon).", "Together these used 68 vCPU-minutes."]}}